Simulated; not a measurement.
{"formula": "Nb2SnC", "space_group": "P6_3/mmc", "property": "pair of antisites", "of": {"defect": "Nb and Sn on each other's sites", "charge": 0}, "method": {"name": "r²SCAN supercell, relaxed in a fixed cell", "program": "dft", "known_error": "It wasn't checked against measurement; in our tests larger cells changed it by up to 0.52 eV, and may change it by more where the two atoms aren't neighbours or leave their sites."}, "notes": ["Two nearby atoms of unlike elements, from among Nb and Sn, were exchanged in a supercell of 72 atoms that repeats every 9.8 Å, and all atoms were relaxed in the fixed cell.", "The values leave out spin–orbit coupling."], "structure": {"cell": {"a": 3.265, "c": 13.789}, "sites": [["Nb", "4f", "1/3", "2/3", 0.5824], ["Sn", "2c", "1/3", "2/3", 0.25], ["C", "2a", 0, 0, 0]], "relaxed_in": "r²SCAN", "starting_structure": "a calculated one from the Materials Project"}, "values": {"energy_to_exchange_two_nearby_atoms_eV": 4.35}, "ground_state": {"method": "r²SCAN", "program": "dft", "energy_above_hull_meV_per_atom": 0, "magnetic_order": "none"}, "notes_on_the_results": {"notes": ["The pair is Nb–Sn (2.98 Å), whose exchange takes 4.35 eV.", "The mean distance to the atoms that were nearest to each site goes from 2.20 to 2.35 Å with Sn on Nb's site (3 C) and from 3.12 to 3.07 Å with Nb on Sn's site (7 Sn and 5 Nb, which end at 2.80 to 3.23 Å).", "A learned potential (PET-OMat) gave DFT its first guess, and found no other low minimum by pushing the atoms around this pair, leaving aside any in which it goes back."]}, "run_times": {"this_property": ["The learned potential PET-OMat, relaxations of a supercell with an antisite pair (72 atoms, 1 defect position): 34 s on 16 vCPUs (AMD EPYC).", "r²SCAN relaxation in a fixed cell, 2 runs (72 atoms, 18 k-points): 85 s (4 steps) and 87 s (6 steps) on 16 vCPUs (AMD EPYC).", "r²SCAN single point, 3 runs (72 atoms): from 96 s (18 k-points, spin-polarised) to 5.2 min (180 k-points) on 16 vCPUs, summing to 8.7 min.", "r²SCAN single point, 2 runs (8 atoms): 8 s (162 k-points) and 18 s (1,620 k-points) on 4 vCPUs (AMD EPYC).", "Together these used 3.3 vCPU-hours.", "Its runs, timed or not, include those on the perfect crystal."]}}